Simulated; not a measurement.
{"formula": "MnCN2", "space_group": "R-3m", "property": "orbital make-up of the electronic states", "method": {"name": "r²SCAN, with Löwdin's projections of the states", "program": "our DFT code", "known_error": "In our tests on 61 crystals, our DFT code and VASP agreed within 0.05 eV on a centre and 1 point on a share nine times in ten, but another choice of orbitals often changes a share by 10 to 60% of itself, and typically moves a centre by 0.1 eV, or by 0.3 for an early metal's d and 0.7 for a metal's p."}, "notes": ["Our DFT code projects the states on free atoms' orbitals, made orthogonal by Löwdin's method, and our own script averages over energy, so counts and shares are approximate.", "A shell's centre is the mean energy of the middle 80% of its filled states, over all its element's atoms, and its marks are the means around their 10% and 90% points. Its count includes its share of the bonds, so a formally empty shell has one too.", "What a shell has below the lowest energy that is counted, as in the 2s bands of N, O and F, is left out, so its count can be short.", "Energies are from the valence-band top, and states are counted down to −12 eV. A shell may have gaps between its marks, so its centre is a mean and needn't be a level. Weight in a distant band can pull a mark far out, and the centre too.", "The shares of the highest filled and the lowest empty state are means over any states that are degenerate with them. Those within 0.3 eV can differ, since a flatter band nearby can outweigh that state.", "The rest of the states lies in shells that aren't named, such as most elements' outer s, or in no orbital, as between the atoms. Most metals' empty p shells aren't projected on, so their neighbours' counts and shares take in part of that weight.", "The remaining notes are on the crystal's structure and ground state.", "A real form can lie above another if it is made at high pressure or temperature. DFT can also misrank two forms, as r²SCAN puts rutile above anatase, and hcp Co above bcc.", "r²SCAN can choose the wrong magnetic order, or give one to a crystal that really has none."], "caution": "The crystal's structure or ground state is in some doubt; see the notes after the results.", "structure": {"cell": {"a": 3.325, "c": 14.279}, "sites": [["Mn", "3a", 0, 0, 0], ["C", "3b", 0, 0, 0.5], ["N", "6c", 0, 0, 0.4139]], "relaxed_in": "r²SCAN", "starting_structure": "a measured one from the Crystallography Open Database"}, "values": {"filled_shells": {"Mn 3d": {"electrons_per_atom": 5.2, "centre_eV": -2.36, "lower_mark_eV": -5.3, "upper_mark_eV": -0.5}, "C 2p": {"electrons_per_atom": 1.9, "centre_eV": -6.33, "lower_mark_eV": -7.5, "upper_mark_eV": -3.5}, "N 2p": {"electrons_per_atom": 4.1, "centre_eV": -5.16, "lower_mark_eV": -8.1, "upper_mark_eV": -1.5}}, "shares_within_0.3_eV_of_the_valence_band_top_percent": {"N 2p": 53, "Mn 3d": 40, "C 2p": 5, "the rest": 1}, "shares_within_0.3_eV_of_the_conduction_band_bottom_percent": {"Mn 3d": 73, "C 2p": 11, "N 2p": 6, "the rest": 9}, "shares_of_the_highest_filled_state_percent": {"N 2p": 59, "Mn 3d": 36, "C 2p": 4, "the rest": 1}, "shares_of_the_lowest_empty_state_percent": {"Mn 3d": 69, "C 2p": 13, "N 2p": 6, "the rest": 11}}, "ground_state": {"method": "r²SCAN", "program": "our DFT code", "energy_above_hull_meV_per_atom": 6, "magnetic_order": "antiferromagnetic"}, "notes_on_the_results": {"notes": ["The remaining notes are on the crystal's structure and ground state.", "The crystal lies 6 meV per atom above another structure of this formula, one from our own calculations in space group P6_3/mmc.", "Without a U, the gap in r²SCAN of a compound with moments on an open d shell can be several times too narrow."]}, "run_times": {"this_property": ["Our DFT code, r²SCAN single point with density of states (8 atoms, 9×9×9 k-mesh, 19×19×19 k-mesh for the density of states, spin-polarised): 26 s on 16 vCPUs (AMD EPYC)."]}}